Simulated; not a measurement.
{"material": "amorphous SiO₂/largely crystalline HfO₂ with an oxide layer of 50% La and 50% Pa", "family": "dipole layers between amorphous silica and largely crystalline hafnia", "design": {"dopant": "La", "codopant": "Pa", "share": 50}, "added_cations_1e14_per_cm2": {"La": 3.63, "Pa": 3.63}, "method": "Learned potentials made this structure. NEP89 quenched the two films, and PET-MAD relaxed them, and then, with every mass set to 25 u, melted the middle of the stack at 5000 K, held it at 3200 K for 4.5 ps, cooled it to 1400 K in 9 ps and then to 100 K, and relaxed it. r²SCAN at 500 eV (PAW, Γ point, dipole correction) then relaxed it for up to 12 steps, towards 0.12 eV/Å. Atoms tagged 0 stayed where the potentials put them, and those tagged 2 moved as one body. The undoped stacks' and crystalline oxides' values were calculated beforehand in the DFT code, with the same PAW files. A threshold shift is the vacuum step of a blank, which is the same stack with a layer of HfO₂, less this stack's.", "check_against_measurements": "This method missed its check: for six elements, differences between mean shifts were 0.32 V off, where 0.25 was allowed and predicting no change gives 0.44. That supports a large change's direction, and not its size. The other quantities are unchecked. No measured shift was compared for Pa.", "limits": "There is no silicon channel, gate metal or fixed charge, and the layer was put at the interface by hand. The potentials have no explicit long-range electrostatics. PET-MAD's energies favour large dipoles more than r²SCAN's do, so it probably exaggerates differences between layers. The slab's free faces can set its gap. The melt's height is fixed by an assumed volume for each oxide, which the added thickness mostly repeats.", "note": "This is one small glass. Its step scatters from glass to glass by 0.6 to 1.2 V, depending on the layer, so only the mean of many is a prediction. A state's shares are as the DFT code divides it among the atoms, and another division would give other shares.", "zero_of_the_shifts": "The blank only adds HfO₂ to HfO₂, which should shift nothing, yet its vacuum step lies 0.26 ± 0.05 V from that of the stack with no layer, for an unknown cause. So the zero of these shifts is unsure by about that much, and those from the blank were mostly more negative than the measured ones.", "threshold_shift_of_all_cells_V": {"mean": -0.387, "standard_error": 0.07, "cells": 128, "mean_from_the_stack_with_no_layer": -0.122}, "r2SCAN": {"vacuum_step_hafnia_less_silica_eV": -1.747, "slab_gap_eV": 3.472, "highest_filled_state_shares": {"O": 0.91, "Si": 0.01, "Hf": 0.01, "La": 0.01, "Pa": 0.06}, "lowest_empty_state_shares": {"O": 0.12, "Si": 0.0, "Hf": 0.01, "La": 0.0, "Pa": 0.87}, "threshold_shift_V": 0.103, "largest_force_left_eV_per_angstrom": 0.102, "dopants": {"La": {"effective_coordination_number": 5.5, "oxygen_bond_angstrom": 2.428, "share_of_its_oxygens_on_Si": 0.45, "share_of_its_oxygens_on_Hf": 0.5}, "Pa": {"effective_coordination_number": 5.16, "oxygen_bond_angstrom": 2.165, "share_of_its_oxygens_on_Si": 0.14, "share_of_its_oxygens_on_Hf": 0.71}}, "Si_O_Si_bridges": 42, "oxygens_on_one_Si": 12, "O_O_bonds": 0}, "structure_from_the_learned_potentials": {"cell_angstrom": [10.5, 10.5, 30.0], "elements": "O O O O O O Si Si Si O O O Si O Si Si Si Si O O O O O Si O O O Si O O Si O O O Si O O O Si O O Si O O O O O Si Si O Si O O O O O Si O O Si O Si O Si Si Si O O Si O O O O Hf Hf O Hf Hf O O Hf O O O Hf O O O O O O O Hf O Hf O O O O O Hf Hf O O O Hf Hf Hf O Hf O Hf O O O Hf O Hf O O O O O Hf O O O O O Hf O O Hf O Hf O O O Hf O O Hf Hf O O O O La O O La O La O O O O O O Pa O Pa O Pa La O O Pa", "tags": "110011000000110100011000011101011011011011000001000010111000010101010111122221121222212121222121212221222112111121121212212111122212111111112212111111111111111111111111", "positions_angstrom": [[6.855, 2.803, 12.5], [3.274, 5.693, 11.095], [2.245, 6.961, 6.163], [9.739, 0.756, 5.376], [10.299, 1.332, 10.624], [7.483, 10.164, 10.038], [4.377, 3.445, 6.944], [8.325, 4.834, 6.725], [2.793, 5.748, 7.091], [3.972, 4.904, 6.312], [1.731, 2.239, 9.015], [9.006, 8.667, 5.704], [7.675, 9.644, 11.585], [5.124, 10.394, 10.777], [6.05, 4.673, 8.952], [1.543, 4.993, 15.609], [5.438, 9.182, 6.781], [8.047, 7.608, 6.501], [8.058, 1.578, 7.147], [2.111, 2.166, 11.606], [3.928, 8.052, 10.406], [2.16, 9.079, 7.914], [0.265, 2.458, 6.953], [9.608, 6.411, 8.736], [4.755, 3.789, 8.505], [6.946, 4.022, 10.159], [3.263, 8.631, 15.978], [0.022, 10.345, 11.273], [3.973, 8.956, 6.105], [0.371, 5.758, 12.502], [6.451, 1.424, 7.025], [8.784, 3.31, 17.045], [7.404, 4.43, 14.877], [10.213, 9.863, 7.583], [10.048, 5.054, 11.354], [0.346, 3.896, 10.56], [1.187, 9.284, 5.506], [5.524, 6.06, 9.589], [7.485, 1.652, 13.504], [9.506, 5.06, 7.837], [9.432, 6.094, 10.282], [2.307, 0.828, 12.535], [5.422, 9.258, 8.424], [1.712, 4.614, 7.563], [3.032, 2.526, 6.831], [6.487, 8.022, 6.374], [5.645, 2.652, 6.313], [3.979, 6.508, 9.899], [9.346, 2.083, 6.287], [3.34, 6.514, 8.404], [2.411, 8.58, 6.378], [6.914, 4.845, 7.572], [9.262, 9.492, 11.752], [8.411, 7.38, 8.11], [0.67, 9.465, 10.065], [2.639, 4.603, 14.482], [0.998, 2.427, 10.451], [0.404, 7.352, 8.507], [8.251, 6.157, 5.788], [1.647, 2.975, 7.585], [6.047, 0.08, 6.221], [4.196, 9.24, 11.436], [5.942, 1.275, 8.558], [7.162, 4.231, 11.757], [10.173, 9.781, 5.962], [6.0, 10.4, 9.422], [8.738, 3.546, 5.803], [4.529, 8.61, 12.909], [0.667, 8.96, 8.527], [6.217, 5.334, 12.46], [2.848, 10.067, 11.663], [6.884, 8.296, 11.863], [6.346, 1.659, 14.678], [1.987, 4.395, 23.091], [8.984, 4.389, 23.097], [0.235, 0.253, 22.8], [0.24, 6.978, 24.193], [5.452, 5.428, 19.306], [2.046, 6.892, 20.586], [7.238, 5.504, 22.813], [7.091, 8.088, 20.528], [7.238, 0.255, 22.806], [5.49, 5.835, 24.624], [0.22, 2.975, 22.609], [3.736, 1.725, 24.192], [7.143, 1.388, 18.985], [1.985, 0.585, 24.61], [5.474, 9.412, 20.945], [5.484, 3.023, 24.577], [1.114, 1.171, 16.518], [1.995, 8.278, 24.556], [3.754, 8.227, 22.604], [0.232, 1.727, 24.192], [1.852, 1.668, 20.259], [3.745, 6.98, 24.192], [3.944, 1.512, 18.798], [8.991, 8.276, 24.57], [3.743, 6.683, 18.766], [1.991, 5.838, 24.616], [1.979, 3.025, 24.559], [5.491, 9.64, 23.088], [0.392, 8.212, 20.447], [8.987, 0.58, 24.617], [3.74, 0.255, 22.798], [5.495, 8.277, 24.567], [7.15, 2.77, 20.522], [8.812, 10.487, 18.908], [5.49, 4.389, 23.1], [4.608, 6.238, 14.397], [3.669, 2.68, 20.446], [0.007, 6.553, 19.281], [6.221, 7.259, 13.466], [5.482, 0.58, 24.615], [5.603, 4.144, 20.988], [0.44, 3.952, 18.844], [7.234, 1.726, 24.199], [5.378, 6.89, 20.709], [8.986, 9.639, 23.09], [5.927, 8.283, 15.251], [8.993, 5.833, 24.621], [3.744, 2.976, 22.611], [0.324, 3.879, 15.542], [3.742, 5.502, 22.807], [5.421, 0.192, 19.186], [7.145, 9.308, 18.928], [3.976, 9.27, 18.791], [5.638, 0.497, 17.057], [8.978, 3.023, 24.575], [7.232, 2.973, 22.614], [1.989, 9.644, 23.084], [2.027, 9.379, 20.909], [0.237, 5.501, 22.807], [3.708, 8.082, 20.422], [1.95, 4.17, 20.972], [0.267, 2.833, 20.529], [8.923, 4.061, 20.845], [7.54, 6.418, 19.525], [5.445, 1.598, 20.786], [2.019, 5.393, 19.173], [3.758, 4.216, 19.156], [0.234, 8.226, 22.607], [7.243, 6.98, 24.199], [9.992, 2.005, 15.947], [7.244, 8.224, 22.609], [6.904, 3.924, 18.82], [8.13, 7.063, 14.009], [7.252, 0.245, 12.734], [4.779, 10.283, 14.905], [8.8, 0.723, 17.043], [3.254, 1.168, 13.769], [2.078, 0.22, 18.285], [0.796, 0.18, 12.689], [2.455, 6.562, 13.037], [0.755, 6.314, 15.006], [5.854, 6.044, 17.337], [8.96, 9.046, 20.89], [5.17, 3.412, 16.419], [2.16, 5.392, 17.052], [8.93, 1.858, 14.19], [9.139, 5.453, 14.737], [9.011, 6.137, 16.815], [6.771, 2.345, 16.902], [0.092, 9.488, 18.88], [9.002, 5.127, 18.548], [4.91, 3.871, 14.192], [9.299, 1.48, 20.192], [8.735, 4.466, 12.143], [4.438, 7.15, 16.509]]}, "structure_after_r2SCAN": {"cell_angstrom": [10.5, 10.5, 30.0], "elements": "O O O O O O Si Si Si O O O Si O Si Si Si Si O O O O O Si O O O Si O O Si O O O Si O O O Si O O Si O O O O O Si Si O Si O O O O O Si O O Si O Si O Si Si Si O O Si O O O O Hf Hf O Hf Hf O O Hf O O O Hf O O O O O O O Hf O Hf O O O O O Hf Hf O O O Hf Hf Hf O Hf O Hf O O O Hf O Hf O O O O O Hf O O O O O Hf O O Hf O Hf O O O Hf O O Hf Hf O O O O La O O La O La O O O O O O Pa O Pa O Pa La O O Pa", "tags": "110011000000110100011000011101011011011011000001000010111000010101010111122221121222212121222121212221222112111121121212212111122212111111112212111111111111111111111111", "positions_angstrom": [[6.868, 2.554, 12.306], [3.256, 5.736, 11.104], [2.245, 6.961, 6.163], [9.739, 0.756, 5.376], [10.252, 1.311, 10.604], [7.477, 10.041, 10.013], [4.377, 3.445, 6.944], [8.325, 4.834, 6.725], [2.793, 5.748, 7.091], [3.972, 4.904, 6.312], [1.731, 2.239, 9.015], [9.006, 8.667, 5.704], [7.678, 9.434, 11.528], [5.117, 10.373, 10.762], [6.05, 4.673, 8.952], [1.479, 4.639, 15.459], [5.438, 9.182, 6.781], [8.047, 7.608, 6.501], [8.058, 1.578, 7.147], [2.056, 2.187, 11.577], [3.878, 8.084, 10.303], [2.16, 9.079, 7.914], [0.265, 2.458, 6.953], [9.608, 6.411, 8.736], [4.755, 3.789, 8.505], [6.956, 3.96, 10.099], [3.202, 8.52, 15.867], [0.0, 10.334, 11.266], [3.973, 8.956, 6.105], [0.274, 5.66, 12.496], [6.451, 1.424, 7.025], [8.886, 2.833, 16.941], [7.4, 3.961, 14.882], [10.213, 9.863, 7.583], [9.974, 5.0, 11.31], [0.275, 3.875, 10.483], [1.187, 9.284, 5.506], [5.517, 6.042, 9.624], [7.416, 1.417, 13.355], [9.506, 5.06, 7.837], [9.382, 6.088, 10.278], [2.291, 0.873, 12.514], [5.422, 9.258, 8.424], [1.712, 4.614, 7.563], [3.032, 2.526, 6.831], [6.487, 8.022, 6.374], [5.645, 2.652, 6.313], [3.969, 6.518, 9.892], [9.346, 2.083, 6.287], [3.34, 6.514, 8.404], [2.411, 8.58, 6.378], [6.914, 4.845, 7.572], [9.274, 9.429, 11.745], [8.411, 7.38, 8.11], [0.688, 9.467, 10.068], [2.575, 4.355, 14.299], [0.944, 2.413, 10.416], [0.404, 7.352, 8.507], [8.251, 6.157, 5.788], [1.647, 2.975, 7.585], [6.047, 0.08, 6.221], [4.166, 9.215, 11.376], [5.942, 1.275, 8.558], [7.12, 4.045, 11.702], [10.173, 9.781, 5.962], [6.008, 10.388, 9.416], [8.738, 3.546, 5.803], [4.532, 8.478, 12.795], [0.667, 8.96, 8.527], [6.145, 5.084, 12.456], [2.87, 10.082, 11.718], [6.954, 8.047, 11.801], [6.252, 1.468, 14.498], [2.01, 3.849, 22.83], [9.007, 3.843, 22.836], [0.258, -0.292, 22.538], [0.263, 6.432, 23.931], [5.429, 4.93, 19.038], [2.071, 6.369, 20.415], [7.261, 4.958, 22.551], [7.124, 7.598, 20.265], [7.261, -0.291, 22.545], [5.512, 5.289, 24.362], [0.242, 2.429, 22.347], [3.759, 1.18, 23.931], [7.188, 0.931, 18.712], [2.008, 0.04, 24.348], [5.487, 8.91, 20.676], [5.506, 2.477, 24.316], [1.209, 0.834, 16.272], [2.018, 7.732, 24.294], [3.777, 7.682, 22.343], [0.254, 1.181, 23.93], [1.854, 1.104, 19.98], [3.768, 6.434, 23.93], [3.918, 0.911, 18.568], [9.014, 7.73, 24.308], [3.689, 6.164, 18.556], [2.014, 5.293, 24.354], [2.001, 2.479, 24.297], [5.513, 9.094, 22.826], [0.42, 7.711, 20.191], [9.01, 0.034, 24.356], [3.762, -0.291, 22.536], [5.518, 7.731, 24.306], [7.149, 2.278, 20.267], [8.851, 9.998, 18.59], [5.512, 3.844, 22.839], [4.542, 6.061, 14.382], [3.649, 2.116, 20.185], [0.064, 6.044, 19.059], [6.14, 7.055, 13.384], [5.504, 0.034, 24.354], [5.648, 3.644, 20.731], [0.443, 3.443, 18.662], [7.257, 1.18, 23.938], [5.399, 6.386, 20.436], [9.009, 9.094, 22.829], [5.86, 8.113, 15.151], [9.016, 5.287, 24.36], [3.767, 2.43, 22.35], [0.274, 3.522, 15.295], [3.765, 4.956, 22.546], [5.494, -0.283, 18.903], [7.193, 8.817, 18.654], [4.156, 8.654, 18.433], [5.695, 0.171, 16.804], [9.0, 2.478, 24.314], [7.255, 2.427, 22.353], [2.011, 9.098, 22.823], [2.076, 8.86, 20.61], [0.259, 4.955, 22.545], [3.731, 7.56, 20.174], [1.98, 3.599, 20.737], [0.296, 2.249, 20.283], [8.935, 3.526, 20.583], [7.618, 5.897, 19.389], [5.469, 1.092, 20.516], [2.021, 4.871, 18.991], [3.776, 3.684, 18.939], [0.257, 7.68, 22.345], [7.265, 6.434, 23.938], [10.047, 1.601, 15.729], [7.267, 7.679, 22.348], [6.921, 3.467, 18.542], [7.988, 6.711, 14.03], [7.137, -0.022, 12.679], [4.702, 10.121, 14.722], [8.897, 0.273, 16.769], [3.255, 1.272, 13.722], [2.128, -0.4, 17.89], [0.786, 0.199, 12.677], [2.369, 6.446, 13.073], [0.696, 6.001, 14.986], [5.863, 5.842, 17.223], [8.992, 8.525, 20.644], [5.139, 3.068, 16.33], [2.097, 4.888, 16.916], [8.864, 1.573, 14.038], [9.07, 5.11, 14.614], [8.973, 5.666, 16.675], [6.813, 2.053, 16.666], [0.122, 8.975, 18.601], [9.046, 4.626, 18.408], [4.808, 3.62, 14.124], [9.337, 0.921, 19.938], [8.679, 4.347, 12.094], [4.467, 7.059, 16.488]]}, "run_times": ["melt and quench of 2 cells with the learned potential PET-MAD, 64 runs (168 atoms): 1,933 to 6,230 s each on 4 vCPUs (AMD EPYC, Intel Xeon).", "r²SCAN relaxation, 128 runs (168 atoms): 371 to 2,107 s each on 16 vCPUs (AMD EPYC, Intel Xeon).", "HSE06 single point, 4 runs (168 atoms): 621 to 896 s each on 16 vCPUs (AMD EPYC, Intel Xeon)."]}